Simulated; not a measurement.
{"material": "amorphous B₀.₈Y₀.₂O₁.₅ on GaN", "family": "amorphous insulators on GaN and silicon carbide", "design": {"channel": "GaN", "host": "B", "guest": "Y", "share": 0.2, "nitrogen": 0}, "what": "one periodic stack of amorphous B₀.₈Y₀.₂O₁.₅ and GaN(0001), with two interfaces", "formula": "Ga120Y10B40H18N120O84", "method": "Quenched from the melt with the learned potential PET-MAD, and partly relaxed in r²SCAN with the channel's inner planes held. The barriers use this stack's line-up, HSE06 edges for the channel, and dielectric-dependent PBE0 edges for the vibrating glass. The channel is two mirrored halves, whose backs are capped with hydrogen and face each other across a gap.", "check_against_measurements": {"summary": "Barriers for holes were compared with 18 photoemission values from three groups, mostly of simple oxides on GaN. A change of insulator within one group's values was 0.63 eV off, against 1.03 eV for predicting no change, but among the metal oxides alone it was hardly better than predicting no change. Barriers for electrons failed the same check (1.6 eV off, no better than no change), and oxynitrides, the interface's own dipole and the other properties are unchecked.", "properties": {"barrier for holes": {"bar": "missed, with an error in a change of 0.63 eV, where 0.5 was allowed and predicting no change gives 1.03", "least_change_taken_as_resolved": "0.65 eV"}}, "failed": {"barrier for electrons": "an error in a change of 1.63 eV, against a bar of 0.50 and 1.60 for predicting no change"}}, "known_limit": "Against 12 measured cases on GaN and SiC, ten of this method's conduction edges were within about 0.8 eV, as often high as low. MgO's was about 3 eV too low, and that of an oxide of Al and Ti 1.5 eV too high. So a change in the barrier for electrons between insulators was no better than predicting none.", "caveats": ["By our own rule, a cell is partly crystallised if its cations' strongest Bragg peak is over half a perfect crystal's. Glassy ones have 0.15 to 0.4 of it, and some lie between.", "The hybrid's gaps of these glasses can miss those of real films by about 2 eV either way. Silica's is 9.9 eV against a measured 8.9 (Afanas'ev and Stesmans, 2000), and MgO's barriers on GaN are 2.3 eV for holes and 0.1 for electrons, against a measured 1.2 and 2.8 (Supardan and colleagues, 2019)."], "quench_ps": 13.8, "partly_crystallised": false, "strongest_bragg_peak_of_the_cations": 0.169, "barriers_ev": {"electrons": 4.592, "holes": 0.686}, "r2scan_gap_at_one_k_point_ev": 1.272, "largest_force_left_ev_angstrom": 0.099, "structure_from_learned_potential": {"lattice_angstrom": [[9.567, 5.524, 0.0], [-9.567, 5.524, 0.0], [0.0, 0.0, 47.366]], "sites_fractional": [["Ga", 1.0, 0.5117, 0.5918], ["Ga", 0.1696, 0.8348, 0.5883], ["Ga", 0.9938, 0.9923, 0.5913], ["Ga", 0.1687, 0.3353, 0.5915], ["Ga", 0.3325, 0.6655, 0.5924], ["Ga", 0.3297, 0.1621, 0.5917], ["Ga", 0.4905, 0.4926, 0.594], ["Ga", 0.6601, 0.8404, 0.5958], ["Ga", 0.5065, 0.0063, 0.5881], ["Ga", 0.6658, 0.3313, 0.5901], ["Ga", 0.8255, 0.6637, 0.5925], ["Ga", 0.8434, 0.1679, 0.5921], ["N", 0.1691, 0.6675, 0.5776], ["N", 0.3371, 0.0015, 0.5767], ["N", 0.1617, 0.1641, 0.5792], ["N", 0.3315, 0.4999, 0.5781], ["N", 0.4962, 0.8329, 0.5785], ["N", 0.4965, 0.3302, 0.5785], ["N", 0.6581, 0.6683, 0.582], ["N", 0.8288, 0.9968, 0.5786], ["N", 0.6782, 0.1698, 0.5772], ["N", 0.8303, 0.5003, 0.5781], ["N", 0.9972, 0.8286, 0.5784], ["N", 0.0029, 0.3424, 0.5803], ["Ga", 0.1677, 0.6661, 0.5368], ["Ga", 0.3341, 0.0008, 0.5362], ["Ga", 0.1661, 0.1663, 0.5376], ["Ga", 0.3336, 0.5001, 0.5374], ["Ga", 0.4998, 0.8323, 0.5375], ["Ga", 0.4992, 0.3332, 0.5375], ["Ga", 0.6646, 0.6672, 0.539], ["Ga", 0.8316, 0.999, 0.5376], ["Ga", 0.6691, 0.1676, 0.5366], ["Ga", 0.8332, 0.5002, 0.5372], ["Ga", 0.9989, 0.8325, 0.5371], ["Ga", 0.0003, 0.3348, 0.5379], ["N", 0.0, 0.5, 0.524], ["N", 0.1667, 0.8333, 0.524], ["N", 0.0, 0.0, 0.524], ["N", 0.1667, 0.3333, 0.524], ["N", 0.3333, 0.6667, 0.524], ["N", 0.3333, 0.1667, 0.524], ["N", 0.5, 0.5, 0.524], ["N", 0.6667, 0.8333, 0.524], ["N", 0.5, 0.0, 0.524], ["N", 0.6667, 0.3333, 0.524], ["N", 0.8333, 0.6667, 0.524], ["N", 0.8333, 0.1667, 0.524], ["Ga", 0.0, 0.5, 0.4827], ["Ga", 0.1667, 0.8333, 0.4827], ["Ga", 0.0, 0.0, 0.4827], ["Ga", 0.1667, 0.3333, 0.4827], ["Ga", 0.3333, 0.6667, 0.4827], ["Ga", 0.3333, 0.1667, 0.4827], ["Ga", 0.5, 0.5, 0.4827], ["Ga", 0.6667, 0.8333, 0.4827], ["Ga", 0.5, 0.0, 0.4827], ["Ga", 0.6667, 0.3333, 0.4827], ["Ga", 0.8333, 0.6667, 0.4827], ["Ga", 0.8333, 0.1667, 0.4827], ["N", 0.1667, 0.6667, 0.4692], ["N", 0.3333, 1.0, 0.4692], ["N", 0.1667, 0.1667, 0.4692], ["N", 0.3333, 0.5, 0.4692], ["N", 0.5, 0.8333, 0.4692], ["N", 0.5, 0.3333, 0.4692], ["N", 0.6667, 0.6667, 0.4692], ["N", 0.8333, 1.0, 0.4692], ["N", 0.6667, 0.1667, 0.4692], ["N", 0.8333, 0.5, 0.4692], ["N", 0.0, 0.8333, 0.4692], ["N", 1.0, 0.3333, 0.4692], ["Ga", 0.1667, 0.6667, 0.4279], ["Ga", 0.3333, 1.0, 0.4279], ["Ga", 0.1667, 0.1667, 0.4279], ["Ga", 0.3333, 0.5, 0.4279], ["Ga", 0.5, 0.8333, 0.4279], ["Ga", 0.5, 0.3333, 0.4279], ["Ga", 0.6667, 0.6667, 0.4279], ["Ga", 0.8333, 1.0, 0.4279], ["Ga", 0.6667, 0.1667, 0.4279], ["Ga", 0.8333, 0.5, 0.4279], ["Ga", 0.0, 0.8333, 0.4279], ["Ga", 1.0, 0.3333, 0.4279], ["N", 0.0, 0.5, 0.4144], ["N", 0.1667, 0.8333, 0.4144], ["N", 0.0, 0.0, 0.4144], ["N", 0.1667, 0.3333, 0.4144], ["N", 0.3333, 0.6667, 0.4144], ["N", 0.3333, 0.1667, 0.4144], ["N", 0.5, 0.5, 0.4144], ["N", 0.6667, 0.8333, 0.4144], ["N", 0.5, 0.0, 0.4144], ["N", 0.6667, 0.3333, 0.4144], ["N", 0.8333, 0.6667, 0.4144], ["N", 0.8333, 0.1667, 0.4144], ["Ga", 0.0, 0.5, 0.373], ["Ga", 0.1667, 0.8333, 0.373], ["Ga", 0.0, 0.0, 0.373], ["Ga", 0.1667, 0.3333, 0.373], ["Ga", 0.3333, 0.6667, 0.373], ["Ga", 0.3333, 0.1667, 0.373], ["Ga", 0.5, 0.5, 0.373], ["Ga", 0.6667, 0.8333, 0.373], ["Ga", 0.5, 0.0, 0.373], ["Ga", 0.6667, 0.3333, 0.373], ["Ga", 0.8333, 0.6667, 0.373], ["Ga", 0.8333, 0.1667, 0.373], ["N", 0.1667, 0.6667, 0.3595], ["N", 0.3333, 1.0, 0.3595], ["N", 0.1667, 0.1667, 0.3595], ["N", 0.3333, 0.5, 0.3595], ["N", 0.5, 0.8333, 0.3595], ["N", 0.5, 0.3333, 0.3595], ["N", 0.6667, 0.6667, 0.3595], ["N", 0.8333, 1.0, 0.3595], ["N", 0.6667, 0.1667, 0.3595], ["N", 0.8333, 0.5, 0.3595], ["N", 0.0, 0.8333, 0.3595], ["N", 1.0, 0.3333, 0.3595], ["H", 0.3333, 1.0, 0.338], ["H", 0.1667, 0.1667, 0.338], ["H", 0.3333, 0.5, 0.338], ["H", 0.5, 0.8333, 0.338], ["H", 0.6667, 0.6667, 0.338], ["H", 0.6667, 0.1667, 0.338], ["H", 0.8333, 0.5, 0.338], ["H", 0.0, 0.8333, 0.338], ["H", 1.0, 0.3333, 0.338], ["Ga", 0.0014, 0.4961, 0.003], ["Ga", 0.1844, 0.8343, 0.0002], ["Ga", 0.0062, 0.9992, 0.0008], ["Ga", 0.1601, 0.3302, 0.9996], ["Ga", 0.3345, 0.6588, 0.9992], ["Ga", 0.3371, 0.1739, 0.0021], ["Ga", 0.5052, 0.504, 0.0025], ["Ga", 0.676, 0.8366, 0.0042], ["Ga", 0.4838, 0.9787, 0.9944], ["Ga", 0.6576, 0.3234, 0.9987], ["Ga", 0.8354, 0.6619, 0.0024], ["Ga", 0.8306, 0.1628, 0.001], ["N", 0.171, 0.663, 0.0145], ["N", 0.3393, 0.0089, 0.0142], ["N", 0.1671, 0.1682, 0.0136], ["N", 0.3317, 0.4925, 0.0136], ["N", 0.5013, 0.8278, 0.0125], ["N", 0.5042, 0.339, 0.0149], ["N", 0.6718, 0.6692, 0.0154], ["N", 0.84, 0.0006, 0.0157], ["N", 0.6568, 0.154, 0.0107], ["N", 0.8294, 0.49, 0.0134], ["N", 0.0091, 0.8307, 0.0116], ["N", 0.996, 0.3266, 0.015], ["Ga", 0.1677, 0.6666, 0.0553], ["Ga", 0.3352, 0.0015, 0.0548], ["Ga", 0.1669, 0.1675, 0.0549], ["Ga", 0.3325, 0.4989, 0.0549], ["Ga", 0.4992, 0.8336, 0.0544], ["Ga", 0.5011, 0.334, 0.0555], ["Ga", 0.6671, 0.6669, 0.0562], ["Ga", 0.8348, 0.001, 0.056], ["Ga", 0.6641, 0.1641, 0.0533], ["Ga", 0.8321, 0.4973, 0.0549], ["Ga", 0.0022, 0.8336, 0.0544], ["Ga", 0.9997, 0.3319, 0.0555], ["N", 0.0, 0.5, 0.0683], ["N", 0.1667, 0.8333, 0.0683], ["N", 0.0, 0.0, 0.0683], ["N", 0.1667, 0.3333, 0.0683], ["N", 0.3333, 0.6667, 0.0683], ["N", 0.3333, 0.1667, 0.0683], ["N", 0.5, 0.5, 0.0683], ["N", 0.6667, 0.8333, 0.0683], ["N", 0.5, 0.0, 0.0683], ["N", 0.6667, 0.3333, 0.0683], ["N", 0.8333, 0.6667, 0.0683], ["N", 0.8333, 0.1667, 0.0683], ["Ga", 0.0, 0.5, 0.1097], ["Ga", 0.1667, 0.8333, 0.1097], ["Ga", 0.0, 0.0, 0.1097], ["Ga", 0.1667, 0.3333, 0.1097], ["Ga", 0.3333, 0.6667, 0.1097], ["Ga", 0.3333, 0.1667, 0.1097], ["Ga", 0.5, 0.5, 0.1097], ["Ga", 0.6667, 0.8333, 0.1097], ["Ga", 0.5, 0.0, 0.1097], ["Ga", 0.6667, 0.3333, 0.1097], ["Ga", 0.8333, 0.6667, 0.1097], ["Ga", 0.8333, 0.1667, 0.1097], ["N", 0.1667, 0.6667, 0.1232], ["N", 0.3333, 1.0, 0.1232], ["N", 0.1667, 0.1667, 0.1232], ["N", 0.3333, 0.5, 0.1232], ["N", 0.5, 0.8333, 0.1232], ["N", 0.5, 0.3333, 0.1232], ["N", 0.6667, 0.6667, 0.1232], ["N", 0.8333, 1.0, 0.1232], ["N", 0.6667, 0.1667, 0.1232], ["N", 0.8333, 0.5, 0.1232], ["N", 0.0, 0.8333, 0.1232], ["N", 1.0, 0.3333, 0.1232], ["Ga", 0.1667, 0.6667, 0.1645], ["Ga", 0.3333, 1.0, 0.1645], ["Ga", 0.1667, 0.1667, 0.1645], ["Ga", 0.3333, 0.5, 0.1645], ["Ga", 0.5, 0.8333, 0.1645], ["Ga", 0.5, 0.3333, 0.1645], ["Ga", 0.6667, 0.6667, 0.1645], ["Ga", 0.8333, 1.0, 0.1645], ["Ga", 0.6667, 0.1667, 0.1645], ["Ga", 0.8333, 0.5, 0.1645], ["Ga", 0.0, 0.8333, 0.1645], ["Ga", 1.0, 0.3333, 0.1645], ["N", 0.0, 0.5, 0.178], ["N", 0.1667, 0.8333, 0.178], ["N", 0.0, 0.0, 0.178], ["N", 0.1667, 0.3333, 0.178], ["N", 0.3333, 0.6667, 0.178], ["N", 0.3333, 0.1667, 0.178], ["N", 0.5, 0.5, 0.178], ["N", 0.6667, 0.8333, 0.178], ["N", 0.5, 0.0, 0.178], ["N", 0.6667, 0.3333, 0.178], ["N", 0.8333, 0.6667, 0.178], ["N", 0.8333, 0.1667, 0.178], ["Ga", 0.0, 0.5, 0.2193], ["Ga", 0.1667, 0.8333, 0.2193], ["Ga", 0.0, 0.0, 0.2193], ["Ga", 0.1667, 0.3333, 0.2193], ["Ga", 0.3333, 0.6667, 0.2193], ["Ga", 0.3333, 0.1667, 0.2193], ["Ga", 0.5, 0.5, 0.2193], ["Ga", 0.6667, 0.8333, 0.2193], ["Ga", 0.5, 0.0, 0.2193], ["Ga", 0.6667, 0.3333, 0.2193], ["Ga", 0.8333, 0.6667, 0.2193], ["Ga", 0.8333, 0.1667, 0.2193], ["N", 0.1667, 0.6667, 0.2328], ["N", 0.3333, 1.0, 0.2328], ["N", 0.1667, 0.1667, 0.2328], ["N", 0.3333, 0.5, 0.2328], ["N", 0.5, 0.8333, 0.2328], ["N", 0.5, 0.3333, 0.2328], ["N", 0.6667, 0.6667, 0.2328], ["N", 0.8333, 1.0, 0.2328], ["N", 0.6667, 0.1667, 0.2328], ["N", 0.8333, 0.5, 0.2328], ["N", 0.0, 0.8333, 0.2328], ["N", 1.0, 0.3333, 0.2328], ["H", 0.3333, 1.0, 0.2544], ["H", 0.1667, 0.1667, 0.2544], ["H", 0.3333, 0.5, 0.2544], ["H", 0.5, 0.8333, 0.2544], ["H", 0.6667, 0.6667, 0.2544], ["H", 0.6667, 0.1667, 0.2544], ["H", 0.8333, 0.5, 0.2544], ["H", 0.0, 0.8333, 0.2544], ["H", 1.0, 0.3333, 0.2544], ["O", 0.7017, 0.0361, 0.7872], ["O", 0.134, 0.3392, 0.9597], ["O", 0.7739, 0.8021, 0.8724], ["O", 0.5614, 0.2167, 0.8134], ["O", 0.4275, 0.4262, 0.6296], ["O", 0.3057, 0.9708, 0.6676], ["O", 0.0368, 0.493, 0.9659], ["B", 0.2678, 0.9783, 0.641], ["B", 0.992, 0.5065, 0.9173], ["O", 0.3362, 0.8754, 0.8058], ["B", 0.6823, 0.5777, 0.9511], ["O", 0.7988, 0.1104, 0.8339], ["B", 0.4725, 0.255, 0.9486], ["O", 0.16, 0.1592, 0.7339], ["O", 0.0524, 0.5227, 0.7705], ["O", 0.5491, 0.0504, 0.6272], ["B", 0.2046, 0.1364, 0.8114], ["O", 0.3396, 0.8554, 0.7421], ["O", 0.0886, 0.7625, 0.8191], ["B", 0.2196, 0.7677, 0.8141], ["B", 0.3149, 0.655, 0.6579], ["B", 0.329, 0.5729, 0.7371], ["B", 0.9239, 0.6424, 0.6426], ["B", 0.7506, 0.4003, 0.6901], ["O", 0.3084, 0.3902, 0.6743], ["Y", 0.1912, 0.8069, 0.7061], ["O", 0.1281, 0.9895, 0.8081], ["Y", 0.5855, 0.63, 0.887], ["O", 0.5351, 0.732, 0.8108], ["O", 0.0369, 0.144, 0.6651], ["O", 0.6609, 0.3307, 0.7615], ["O", 0.2132, 0.6924, 0.6646], ["O", 0.0175, 0.7243, 0.6632], ["O", 0.1982, 0.843, 0.6277], ["B", 0.1047, 0.5097, 0.8254], ["B", 0.0892, 0.1013, 0.8849], ["B", 0.8667, 0.0256, 0.9611], ["B", 0.049, 0.4003, 0.7786], ["B", 0.0616, 0.405, 0.9503], ["O", 0.6018, 0.4625, 0.7275], ["O", 0.7265, 0.5181, 0.878], ["O", 0.3625, 0.6187, 0.9615], ["Y", 0.4855, 0.8529, 0.7786], ["O", 0.928, 0.8188, 0.8357], ["O", 0.2109, 0.6403, 0.8199], ["B", 0.9598, 0.0677, 0.6422], ["B", 0.1284, 0.7545, 0.897], ["O", 0.3069, 0.8541, 0.9704], ["B", 0.455, 0.9642, 0.73], ["O", 0.86, 0.4837, 0.9143], ["O", 0.3973, 0.5022, 0.9214], ["O", 0.6336, 0.8892, 0.6323], ["O", 0.477, 0.5469, 0.8473], ["B", 0.3155, 0.388, 0.6457], ["B", 0.5027, 0.6358, 0.8279], ["B", 0.5809, 0.1833, 0.6412], ["O", 0.4083, 0.6559, 0.7566], ["O", 0.7862, 0.2667, 0.8004], ["O", 0.8008, 0.6286, 0.965], ["O", 0.0099, 0.2934, 0.7606], ["Y", 0.3821, 0.0891, 0.8878], ["O", 0.4514, 0.255, 0.9202], ["O", 0.596, 0.2902, 0.9613], ["O", 0.0787, 0.9133, 0.7189], ["B", 0.5205, 0.9032, 0.8794], ["O", 0.9049, 0.2615, 0.7075], ["B", 0.6167, 0.5074, 0.6998], ["O", 0.3539, 0.485, 0.7197], ["O", 0.2934, 0.0957, 0.628], ["O", 0.1104, 0.6383, 0.9147], ["B", 0.4063, 0.5263, 0.6903], ["O", 0.0147, 0.596, 0.6284], ["B", 0.1246, 0.7135, 0.6469], ["O", 0.2629, 0.8641, 0.9011], ["O", 0.5499, 0.0279, 0.8818], ["B", 0.0512, 0.2679, 0.6501], ["B", 0.653, 0.3787, 0.7366], ["B", 0.0881, 0.5687, 0.7432], ["O", 0.5514, 0.929, 0.9526], ["O", 0.0298, 0.7414, 0.8802], ["O", 0.3476, 0.2173, 0.9638], ["O", 0.0396, 0.3649, 0.6667], ["O", 0.5506, 0.5534, 0.9626], ["O", 0.1883, 0.54, 0.7303], ["B", 0.1211, 0.0356, 0.7268], ["B", 0.454, 0.031, 0.6788], ["O", 0.7549, 0.4536, 0.8163], ["Y", 0.2445, 0.2745, 0.9261], ["O", 0.1792, 0.3328, 0.632], ["O", 0.9262, 0.1689, 0.6296], ["O", 0.7403, 0.8845, 0.9624], ["O", 0.5475, 0.5648, 0.6879], ["B", 0.4329, 0.1948, 0.8211], ["O", 0.6808, 0.5508, 0.9228], ["O", 0.0343, 0.6287, 0.7278], ["O", 0.4782, 0.7744, 0.8822], ["O", 0.5597, 0.7374, 0.9317], ["O", 0.3886, 0.1613, 0.8483], ["O", 0.1017, 0.2307, 0.8886], ["O", 0.4245, 0.0254, 0.7079], ["O", 0.6511, 0.3033, 0.6277], ["O", 0.9879, 0.0146, 0.866], ["B", 0.7565, 0.1285, 0.8086], ["O", 0.0815, 0.3997, 0.8072], ["O", 0.9883, 0.0245, 0.9622], ["O", 0.1459, 0.2035, 0.8225], ["O", 0.5418, 0.1697, 0.6681], ["O", 0.846, 0.135, 0.9627], ["O", 0.8142, 0.6369, 0.6307], ["O", 0.3412, 0.197, 0.8019], ["B", 0.7634, 0.5181, 0.9047], ["Y", 0.8981, 0.5873, 0.8463], ["B", 0.5663, 0.9485, 0.6447], ["B", 0.9206, 0.3315, 0.6834], ["B", 0.8938, 0.8761, 0.859], ["Y", 0.344, 0.7697, 0.9315], ["O", 0.9505, 0.9576, 0.6294], ["O", 0.0235, 0.4699, 0.8488], ["B", 0.6961, 0.3204, 0.8083], ["Y", 0.0072, 0.2407, 0.8458], ["O", 0.7101, 0.4923, 0.6826], ["O", 0.1779, 0.0756, 0.9001], ["Y", 0.1267, 0.3165, 0.7142], ["O", 0.3734, 0.6308, 0.6804], ["O", 0.0217, 0.3993, 0.9224], ["O", 0.5117, 0.9379, 0.6705], ["O", 0.3403, 0.6439, 0.6303], ["B", 0.6175, 0.8575, 0.9483], ["B", 0.456, 0.593, 0.9443], ["O", 0.7114, 0.3313, 0.7153], ["B", 0.0545, 0.8681, 0.8207], ["O", 0.8441, 0.387, 0.6733], ["O", 0.5836, 0.0069, 0.7399], ["Y", 0.767, 0.21, 0.7515]]}, "structure_after_r2scan": {"lattice_angstrom": [[9.567, 5.524, 0.0], [-9.567, 5.524, 0.0], [0.0, 0.0, 47.366]], "sites_fractional": [["Ga", 0.9994, 0.5132, 0.5921], ["Ga", 0.1689, 0.8364, 0.5885], ["Ga", 0.9938, 0.9941, 0.592], ["Ga", 0.1675, 0.3359, 0.5916], ["Ga", 0.3313, 0.6658, 0.5927], ["Ga", 0.3301, 0.1644, 0.592], ["Ga", 0.4889, 0.4923, 0.5943], ["Ga", 0.6593, 0.8402, 0.5958], ["Ga", 0.5061, 0.007, 0.5885], ["Ga", 0.6662, 0.332, 0.5908], ["Ga", 0.8241, 0.6641, 0.5929], ["Ga", 0.8417, 0.1683, 0.5923], ["N", 0.1685, 0.669, 0.5777], ["N", 0.337, 0.0028, 0.5768], ["N", 0.1617, 0.165, 0.5792], ["N", 0.3305, 0.5006, 0.578], ["N", 0.4953, 0.8336, 0.5787], ["N", 0.4976, 0.3313, 0.5787], ["N", 0.6568, 0.668, 0.5819], ["N", 0.8285, 0.9971, 0.5787], ["N", 0.6771, 0.1703, 0.5773], ["N", 0.8297, 0.5011, 0.5782], ["N", 0.9962, 0.8299, 0.5787], ["N", 0.002, 0.3433, 0.5803], ["Ga", 0.1676, 0.6663, 0.5371], ["Ga", 0.3343, 0.001, 0.5364], ["Ga", 0.166, 0.1663, 0.5378], ["Ga", 0.3334, 0.5002, 0.5376], ["Ga", 0.4996, 0.8325, 0.5377], ["Ga", 0.4995, 0.3334, 0.5378], ["Ga", 0.6643, 0.6671, 0.5392], ["Ga", 0.8317, 0.999, 0.5378], ["Ga", 0.669, 0.1678, 0.5368], ["Ga", 0.833, 0.5002, 0.5374], ["Ga", 0.9986, 0.8327, 0.5375], ["Ga", 0.0003, 0.335, 0.5381], ["N", 0.0, 0.5, 0.524], ["N", 0.1667, 0.8333, 0.524], ["N", 0.0, 0.0, 0.524], ["N", 0.1667, 0.3333, 0.524], ["N", 0.3333, 0.6667, 0.524], ["N", 0.3333, 0.1667, 0.524], ["N", 0.5, 0.5, 0.524], ["N", 0.6667, 0.8333, 0.524], ["N", 0.5, 0.0, 0.524], ["N", 0.6667, 0.3333, 0.524], ["N", 0.8333, 0.6667, 0.524], ["N", 0.8333, 0.1667, 0.524], ["Ga", 0.0, 0.5, 0.4827], ["Ga", 0.1667, 0.8333, 0.4827], ["Ga", 0.0, 0.0, 0.4827], ["Ga", 0.1667, 0.3333, 0.4827], ["Ga", 0.3333, 0.6667, 0.4827], ["Ga", 0.3333, 0.1667, 0.4827], ["Ga", 0.5, 0.5, 0.4827], ["Ga", 0.6667, 0.8333, 0.4827], ["Ga", 0.5, 0.0, 0.4827], ["Ga", 0.6667, 0.3333, 0.4827], ["Ga", 0.8333, 0.6667, 0.4827], ["Ga", 0.8333, 0.1667, 0.4827], ["N", 0.1667, 0.6667, 0.4692], ["N", 0.3333, 1.0, 0.4692], ["N", 0.1667, 0.1667, 0.4692], ["N", 0.3333, 0.5, 0.4692], ["N", 0.5, 0.8333, 0.4692], ["N", 0.5, 0.3333, 0.4692], ["N", 0.6667, 0.6667, 0.4692], ["N", 0.8333, 1.0, 0.4692], ["N", 0.6667, 0.1667, 0.4692], ["N", 0.8333, 0.5, 0.4692], ["N", 0.0, 0.8333, 0.4692], ["N", 1.0, 0.3333, 0.4692], ["Ga", 0.1667, 0.6667, 0.4279], ["Ga", 0.3333, 1.0, 0.4279], ["Ga", 0.1667, 0.1667, 0.4279], ["Ga", 0.3333, 0.5, 0.4279], ["Ga", 0.5, 0.8333, 0.4279], ["Ga", 0.5, 0.3333, 0.4279], ["Ga", 0.6667, 0.6667, 0.4279], ["Ga", 0.8333, 1.0, 0.4279], ["Ga", 0.6667, 0.1667, 0.4279], ["Ga", 0.8333, 0.5, 0.4279], ["Ga", 0.0, 0.8333, 0.4279], ["Ga", 1.0, 0.3333, 0.4279], ["N", 0.0, 0.5, 0.4144], ["N", 0.1667, 0.8333, 0.4144], ["N", 0.0, 0.0, 0.4144], ["N", 0.1667, 0.3333, 0.4144], ["N", 0.3333, 0.6667, 0.4144], ["N", 0.3333, 0.1667, 0.4144], ["N", 0.5, 0.5, 0.4144], ["N", 0.6667, 0.8333, 0.4144], ["N", 0.5, 0.0, 0.4144], ["N", 0.6667, 0.3333, 0.4144], ["N", 0.8333, 0.6667, 0.4144], ["N", 0.8333, 0.1667, 0.4144], ["Ga", 0.0, 0.5, 0.373], ["Ga", 0.1667, 0.8333, 0.373], ["Ga", 0.0, 0.0, 0.373], ["Ga", 0.1667, 0.3333, 0.373], ["Ga", 0.3333, 0.6667, 0.373], ["Ga", 0.3333, 0.1667, 0.373], ["Ga", 0.5, 0.5, 0.373], ["Ga", 0.6667, 0.8333, 0.373], ["Ga", 0.5, 0.0, 0.373], ["Ga", 0.6667, 0.3333, 0.373], ["Ga", 0.8333, 0.6667, 0.373], ["Ga", 0.8333, 0.1667, 0.373], ["N", 0.1667, 0.6667, 0.3595], ["N", 0.3333, 1.0, 0.3595], ["N", 0.1667, 0.1667, 0.3595], ["N", 0.3333, 0.5, 0.3595], ["N", 0.5, 0.8333, 0.3595], ["N", 0.5, 0.3333, 0.3595], ["N", 0.6667, 0.6667, 0.3595], ["N", 0.8333, 1.0, 0.3595], ["N", 0.6667, 0.1667, 0.3595], ["N", 0.8333, 0.5, 0.3595], ["N", 0.0, 0.8333, 0.3595], ["N", 1.0, 0.3333, 0.3595], ["H", 0.3333, 1.0, 0.338], ["H", 0.1667, 0.1667, 0.338], ["H", 0.3333, 0.5, 0.338], ["H", 0.5, 0.8333, 0.338], ["H", 0.6667, 0.6667, 0.338], ["H", 0.6667, 0.1667, 0.338], ["H", 0.8333, 0.5, 0.338], ["H", 0.0, 0.8333, 0.338], ["H", 1.0, 0.3333, 0.338], ["Ga", 0.0018, 0.498, 0.0029], ["Ga", 0.1839, 0.8352, 0.9997], ["Ga", 0.0057, 0.0002, 0.001], ["Ga", 0.1603, 0.3318, 0.999], ["Ga", 0.3339, 0.6606, 0.9989], ["Ga", 0.3371, 0.1757, 0.0014], ["Ga", 0.5055, 0.5061, 0.0017], ["Ga", 0.676, 0.8381, 0.0043], ["Ga", 0.4842, 0.9794, 0.9935], ["Ga", 0.6571, 0.3246, 0.9982], ["Ga", 0.835, 0.6626, 0.0019], ["Ga", 0.8309, 0.1652, 0.0011], ["N", 0.1713, 0.6646, 0.0146], ["N", 0.34, 0.0105, 0.0137], ["N", 0.1671, 0.1698, 0.0134], ["N", 0.332, 0.494, 0.0132], ["N", 0.5012, 0.8291, 0.0125], ["N", 0.5043, 0.3411, 0.0147], ["N", 0.6718, 0.6704, 0.0153], ["N", 0.8399, 0.0023, 0.0159], ["N", 0.6574, 0.1562, 0.0107], ["N", 0.8295, 0.4911, 0.0133], ["N", 0.0086, 0.8315, 0.0117], ["N", 0.9972, 0.3286, 0.0149], ["Ga", 0.1678, 0.6668, 0.0552], ["Ga", 0.3354, 0.0019, 0.0544], ["Ga", 0.167, 0.1679, 0.0547], ["Ga", 0.3326, 0.4989, 0.0545], ["Ga", 0.499, 0.8337, 0.0542], ["Ga", 0.501, 0.3344, 0.0552], ["Ga", 0.667, 0.6668, 0.056], ["Ga", 0.8348, 0.0013, 0.056], ["Ga", 0.6639, 0.1643, 0.0531], ["Ga", 0.8319, 0.4974, 0.0546], ["Ga", 0.0021, 0.8335, 0.0543], ["Ga", 0.9999, 0.3322, 0.0554], ["N", 0.0, 0.5, 0.0683], ["N", 0.1667, 0.8333, 0.0683], ["N", 0.0, 0.0, 0.0683], ["N", 0.1667, 0.3333, 0.0683], ["N", 0.3333, 0.6667, 0.0683], ["N", 0.3333, 0.1667, 0.0683], ["N", 0.5, 0.5, 0.0683], ["N", 0.6667, 0.8333, 0.0683], ["N", 0.5, 0.0, 0.0683], ["N", 0.6667, 0.3333, 0.0683], ["N", 0.8333, 0.6667, 0.0683], ["N", 0.8333, 0.1667, 0.0683], ["Ga", 0.0, 0.5, 0.1097], ["Ga", 0.1667, 0.8333, 0.1097], ["Ga", 0.0, 0.0, 0.1097], ["Ga", 0.1667, 0.3333, 0.1097], ["Ga", 0.3333, 0.6667, 0.1097], ["Ga", 0.3333, 0.1667, 0.1097], ["Ga", 0.5, 0.5, 0.1097], ["Ga", 0.6667, 0.8333, 0.1097], ["Ga", 0.5, 0.0, 0.1097], ["Ga", 0.6667, 0.3333, 0.1097], ["Ga", 0.8333, 0.6667, 0.1097], ["Ga", 0.8333, 0.1667, 0.1097], ["N", 0.1667, 0.6667, 0.1232], ["N", 0.3333, 1.0, 0.1232], ["N", 0.1667, 0.1667, 0.1232], ["N", 0.3333, 0.5, 0.1232], ["N", 0.5, 0.8333, 0.1232], ["N", 0.5, 0.3333, 0.1232], ["N", 0.6667, 0.6667, 0.1232], ["N", 0.8333, 1.0, 0.1232], ["N", 0.6667, 0.1667, 0.1232], ["N", 0.8333, 0.5, 0.1232], ["N", 0.0, 0.8333, 0.1232], ["N", 1.0, 0.3333, 0.1232], ["Ga", 0.1667, 0.6667, 0.1645], ["Ga", 0.3333, 1.0, 0.1645], ["Ga", 0.1667, 0.1667, 0.1645], ["Ga", 0.3333, 0.5, 0.1645], ["Ga", 0.5, 0.8333, 0.1645], ["Ga", 0.5, 0.3333, 0.1645], ["Ga", 0.6667, 0.6667, 0.1645], ["Ga", 0.8333, 1.0, 0.1645], ["Ga", 0.6667, 0.1667, 0.1645], ["Ga", 0.8333, 0.5, 0.1645], ["Ga", 0.0, 0.8333, 0.1645], ["Ga", 1.0, 0.3333, 0.1645], ["N", 0.0, 0.5, 0.178], ["N", 0.1667, 0.8333, 0.178], ["N", 0.0, 0.0, 0.178], ["N", 0.1667, 0.3333, 0.178], ["N", 0.3333, 0.6667, 0.178], ["N", 0.3333, 0.1667, 0.178], ["N", 0.5, 0.5, 0.178], ["N", 0.6667, 0.8333, 0.178], ["N", 0.5, 0.0, 0.178], ["N", 0.6667, 0.3333, 0.178], ["N", 0.8333, 0.6667, 0.178], ["N", 0.8333, 0.1667, 0.178], ["Ga", 0.0, 0.5, 0.2193], ["Ga", 0.1667, 0.8333, 0.2193], ["Ga", 0.0, 0.0, 0.2193], ["Ga", 0.1667, 0.3333, 0.2193], ["Ga", 0.3333, 0.6667, 0.2193], ["Ga", 0.3333, 0.1667, 0.2193], ["Ga", 0.5, 0.5, 0.2193], ["Ga", 0.6667, 0.8333, 0.2193], ["Ga", 0.5, 0.0, 0.2193], ["Ga", 0.6667, 0.3333, 0.2193], ["Ga", 0.8333, 0.6667, 0.2193], ["Ga", 0.8333, 0.1667, 0.2193], ["N", 0.1667, 0.6667, 0.2328], ["N", 0.3333, 1.0, 0.2328], ["N", 0.1667, 0.1667, 0.2328], ["N", 0.3333, 0.5, 0.2328], ["N", 0.5, 0.8333, 0.2328], ["N", 0.5, 0.3333, 0.2328], ["N", 0.6667, 0.6667, 0.2328], ["N", 0.8333, 1.0, 0.2328], ["N", 0.6667, 0.1667, 0.2328], ["N", 0.8333, 0.5, 0.2328], ["N", 0.0, 0.8333, 0.2328], ["N", 1.0, 0.3333, 0.2328], ["H", 0.3333, 1.0, 0.2544], ["H", 0.1667, 0.1667, 0.2544], ["H", 0.3333, 0.5, 0.2544], ["H", 0.5, 0.8333, 0.2544], ["H", 0.6667, 0.6667, 0.2544], ["H", 0.6667, 0.1667, 0.2544], ["H", 0.8333, 0.5, 0.2544], ["H", 0.0, 0.8333, 0.2544], ["H", 1.0, 0.3333, 0.2544], ["O", 0.6771, 0.0291, 0.7904], ["O", 0.1332, 0.3432, 0.9591], ["O", 0.772, 0.8235, 0.871], ["O", 0.5642, 0.239, 0.819], ["O", 0.4195, 0.4209, 0.6291], ["O", 0.3072, 0.9745, 0.6678], ["O", 0.0364, 0.4969, 0.9657], ["B", 0.2705, 0.9838, 0.6413], ["B", 0.9887, 0.5091, 0.9161], ["O", 0.3306, 0.8876, 0.8054], ["B", 0.6836, 0.5832, 0.9502], ["O", 0.8099, 0.1275, 0.8335], ["B", 0.4711, 0.2601, 0.9482], ["O", 0.1567, 0.1459, 0.7378], ["O", 0.9606, 0.4464, 0.7617], ["O", 0.5525, 0.0513, 0.6275], ["B", 0.2123, 0.1678, 0.8107], ["O", 0.3348, 0.8538, 0.7427], ["O", 0.0813, 0.7931, 0.8148], ["B", 0.202, 0.7859, 0.8067], ["B", 0.3048, 0.6525, 0.658], ["B", 0.3245, 0.5636, 0.739], ["B", 0.9215, 0.6478, 0.6428], ["B", 0.7666, 0.434, 0.6945], ["O", 0.2991, 0.3851, 0.6738], ["Y", 0.1907, 0.8099, 0.7065], ["O", 0.122, 0.0231, 0.8055], ["Y", 0.5916, 0.6452, 0.8864], ["O", 0.4724, 0.6987, 0.8122], ["O", 0.0261, 0.1508, 0.6663], ["O", 0.5966, 0.2774, 0.759], ["O", 0.2086, 0.6968, 0.6643], ["O", 0.0158, 0.7332, 0.6629], ["O", 0.1977, 0.8494, 0.6277], ["B", 0.0881, 0.5252, 0.8143], ["B", 0.0912, 0.1236, 0.8834], ["B", 0.8664, 0.0291, 0.9614], ["B", 0.0075, 0.3611, 0.7748], ["B", 0.059, 0.4081, 0.9499], ["O", 0.5557, 0.427, 0.7263], ["O", 0.7348, 0.5396, 0.8764], ["O", 0.3636, 0.6241, 0.9613], ["Y", 0.4732, 0.846, 0.7786], ["O", 0.9284, 0.8488, 0.8342], ["O", 0.1644, 0.6473, 0.8003], ["B", 0.9559, 0.0726, 0.6429], ["B", 0.1259, 0.7574, 0.896], ["O", 0.3016, 0.8518, 0.9698], ["B", 0.4526, 0.9576, 0.7301], ["O", 0.8576, 0.4877, 0.9126], ["O", 0.4004, 0.515, 0.9204], ["O", 0.631, 0.8849, 0.6324], ["O", 0.4701, 0.5374, 0.8495], ["B", 0.3075, 0.3836, 0.6455], ["B", 0.4684, 0.6129, 0.8295], ["B", 0.5869, 0.1845, 0.6421], ["O", 0.4256, 0.665, 0.7524], ["O", 0.7715, 0.2657, 0.7999], ["O", 0.8007, 0.6307, 0.9645], ["O", 0.9777, 0.2428, 0.7615], ["Y", 0.3721, 0.0919, 0.8873], ["O", 0.4502, 0.261, 0.9199], ["O", 0.5941, 0.2927, 0.961], ["O", 0.0719, 0.8948, 0.7269], ["B", 0.5117, 0.9074, 0.8785], ["O", 0.9108, 0.2785, 0.7066], ["B", 0.6001, 0.5047, 0.7016], ["O", 0.3298, 0.4728, 0.719], ["O", 0.3, 0.1026, 0.6284], ["O", 0.1081, 0.6396, 0.9132], ["B", 0.39, 0.5181, 0.6903], ["O", 0.0128, 0.6036, 0.6281], ["B", 0.1217, 0.7199, 0.6468], ["O", 0.2579, 0.8685, 0.9016], ["O", 0.5402, 0.032, 0.8799], ["B", 0.0436, 0.2727, 0.6502], ["B", 0.6151, 0.3511, 0.736], ["B", 0.0635, 0.5331, 0.7427], ["O", 0.5488, 0.936, 0.9536], ["O", 0.031, 0.7459, 0.8784], ["O", 0.3471, 0.2244, 0.9636], ["O", 0.03, 0.3754, 0.6633], ["O", 0.5526, 0.5605, 0.9618], ["O", 0.1764, 0.5066, 0.7437], ["B", 0.1153, 0.0195, 0.7334], ["B", 0.4547, 0.0295, 0.679], ["O", 0.7625, 0.4686, 0.8133], ["Y", 0.248, 0.2884, 0.9246], ["O", 0.1716, 0.3289, 0.6317], ["O", 0.9172, 0.1678, 0.6296], ["O", 0.7371, 0.8896, 0.9633], ["O", 0.5332, 0.5627, 0.6889], ["B", 0.43, 0.209, 0.8226], ["O", 0.6837, 0.5605, 0.9218], ["O", 0.0524, 0.6137, 0.724], ["O", 0.4698, 0.7789, 0.8826], ["O", 0.5606, 0.7489, 0.9316], ["O", 0.3687, 0.1606, 0.8484], ["O", 0.1155, 0.2581, 0.8866], ["O", 0.4242, 0.021, 0.7081], ["O", 0.659, 0.3048, 0.6285], ["O", 0.9856, 0.0398, 0.8653], ["B", 0.7467, 0.1305, 0.8095], ["O", 0.0682, 0.4029, 0.8012], ["O", 0.9854, 0.0241, 0.9627], ["O", 0.1644, 0.2427, 0.823], ["O", 0.547, 0.1689, 0.6689], ["O", 0.8474, 0.1395, 0.9628], ["O", 0.8097, 0.6388, 0.631], ["O", 0.3493, 0.2201, 0.8021], ["B", 0.7672, 0.5302, 0.903], ["Y", 0.9004, 0.6152, 0.8422], ["B", 0.5652, 0.9457, 0.6447], ["B", 0.9279, 0.3554, 0.6833], ["B", 0.8918, 0.9031, 0.8576], ["Y", 0.341, 0.7713, 0.9305], ["O", 0.9573, 0.9668, 0.6302], ["O", 0.0347, 0.5068, 0.8409], ["B", 0.6952, 0.33, 0.8095], ["Y", 0.0171, 0.2733, 0.8439], ["O", 0.7203, 0.5229, 0.6883], ["O", 0.1715, 0.0883, 0.8995], ["Y", 0.1107, 0.2949, 0.7187], ["O", 0.3566, 0.6234, 0.6808], ["O", 0.0161, 0.4012, 0.9222], ["O", 0.5084, 0.9337, 0.6703], ["O", 0.3327, 0.6414, 0.6304], ["B", 0.6161, 0.8657, 0.9489], ["B", 0.4584, 0.602, 0.9438], ["O", 0.7177, 0.3488, 0.7176], ["B", 0.0517, 0.901, 0.818], ["O", 0.8611, 0.4277, 0.6769], ["O", 0.5812, 0.9935, 0.739], ["Y", 0.7467, 0.2036, 0.7508]]}, "definitions": "The barrier for holes is the channel's valence edge less the insulator's, and that for electrons is the insulator's conduction edge less the channel's. By our own rule, the glass's valence edge passes over one filled level for every 20 anions, which in oxides usually puts it 0.2 to 0.7 eV under the highest, and with nitrogen can put it further. Its conduction edge passes over up to as many empty levels that are spread over fewer than ten atoms.", "run_times": ["r²SCAN and HSE06 on the channel's crystal (4 atoms): 11 s on 16 vCPUs (Intel Xeon).", "melt, quench and vibrations of the glass with PET-MAD, 6 runs (125 atoms): 1,165 to 4,901 s each on 4 vCPUs (AMD EPYC, Intel Xeon).", "r²SCAN relaxation of the glass in the DFT code, 6 runs (125 atoms): 415 to 744 s each on 16 vCPUs (AMD EPYC, Intel Xeon).", "levels of the glass in the DFT code, once with HSE06 and twice with dielectric-dependent PBE0, 6 runs (125 atoms): 225 to 675 s each on 16 vCPUs (AMD EPYC, Intel Xeon).", "melt and quench of the insulator on the channel with PET-MAD, 10 runs (302 atoms): 1,506 to 2,390 s each on 16 vCPUs (AMD EPYC).", "r²SCAN relaxation of the stack in the DFT code, 10 runs (392 atoms): 441 to 1,393 s each on 16 vCPUs (AMD EPYC, Intel Xeon)."]}